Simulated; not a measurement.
{"formula": "HfRhAs", "space_group": "F-43m", "property": "dielectric response", "method": {"name": "r²SCAN perturbation theory, at 0 K", "program": "dft"}, "notes": ["In our tests on crystals that have gaps under 1.5 eV and no Pb or Bi, the electronic permittivity was up to 40% off.", "The indices and the reflectance, at normal incidence, hold well below the gap and above the vibrations, and the polarisability is by Clausius and Mossotti's relation.", "The listed frequencies are harmonic, at Γ and transverse, with each degenerate set given once. Stability away from Γ wasn't calculated.", "The static permittivity is for a cell that keeps its shape, so it leaves out any part from a piezoelectric strain.", "The values leave out spin–orbit coupling."], "caution": "Some of these results are doubtful; see the notes after them.", "structure": {"cell": {"a": 6.045}, "sites": [["Hf", "4a", 0, 0, 0], ["Rh", "4c", 0.25, 0.25, 0.25], ["As", "4b", 0.5, 0.5, 0.5]], "relaxed_in": "r²SCAN", "starting_structure": "a calculated one from the Alexandria database"}, "values": {"static_permittivity": 21.0, "electronic_permittivity": 15.9, "ionic_permittivity": 5.13, "refractive_index": 3.99, "principal_refractive_indices": [3.989, 3.989, 3.989], "birefringence": 0.0, "reflectance_below_the_gap": 0.359, "electronic_polarisability_Å3_per_formula_unit": 11.0, "static_permittivity_tensor": [[21.0, 0, 0], [0, 21.0, 0], [0, 0, 21.0]], "electronic_permittivity_tensor": [[15.9, 0, 0], [0, 15.9, 0], [0, 0, 15.9]], "born_charges_e": [{"site": "Hf", "mean": 3.39}, {"site": "Rh", "mean": -4.2}, {"site": "As", "mean": 0.82}], "infrared_active_frequencies_cm-1": [176, 211], "permittivity_that_each_adds": [0.71, 4.42], "other_optical_frequencies_cm-1": [], "highest_polar_longitudinal_frequency_cm-1": 240}, "ground_state": {"method": "r²SCAN", "program": "dft", "energy_above_hull_meV_per_atom": 0, "magnetic_order": "none"}, "notes_on_the_results": {"notes": ["The k-mesh may be coarse for the vibrations. It wasn't refined further, since a small error in their forces would change the static permittivity by under 4%.", "The least direct gap is only 0.70 eV in r²SCAN, whose gaps are usually too narrow, so the electronic permittivity and the figures that grow with it may be too large. In our tests r²SCAN's ε∞ was 7% above measurement in GaAs, but 29% in Cu₂O, whose band edge has d states.", "Of the 5.13 that the ions add to the mean permittivity, 4.42 comes from the vibration at 211 cm⁻¹ (kinetic energy 68% Rh, 21% As and 11% Hf) and 0.71 from that at 176 cm⁻¹ (58% As and 39% Hf). The polar vibrations' mean frequency, weighted by what each adds and taken over inverse squares, is 205 cm⁻¹.", "The lowest optical vibration's kinetic energy is 58% As and 39% Hf, and the highest one's 68% Rh, 21% As and 11% Hf.", "The remaining notes are on the crystal's structure and ground state.", "At its size, the gap in r²SCAN is typically 20 to 40% too narrow, by our tests, and can be under half the real one."], "on_the_method": {"known_error": "In our tests against measurements, in r²SCAN, electronic permittivities over 5, in transition metals' compounds, were typically 16% too high (12 crystals), and static ones from 20 to 40 were 16% off (20, mostly measured at room temperature)."}}, "run_times": {"this_property": ["r²SCAN DFPT Γ-point phonons, permittivity and Born charges with their ground state (3 atoms, 9×9×9 k-mesh, 12×12×12 k-mesh for the density and further k-points of its own for the field's response): 45 s on 4 vCPUs (Intel Xeon)."]}}